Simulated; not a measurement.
{"formula": "AuGeTeO6", "space_group": "C2/c", "property": "refractive index and optical absorption", "method": {"name": "r²SCAN by independent particles, moved to HSE06's gap, without excitons, local fields, phonons or spin–orbit coupling", "program": "dft", "known_error": "We have no test on magnets, and in our tests on 54 other crystals with direct gaps over 1.2 eV, it missed the refractive index measured below the gap by 3% on average."}, "notes": ["The onsets share the error of HSE06's gap. We have no test on such magnets, and in our tests on 44 magnetic insulators of 3d metals HSE06 missed the measured gap by 0.7 eV on average.", "The remaining notes are on the crystal's structure and ground state.", "r²SCAN can choose the wrong magnetic order, or give one to a crystal that really has none."], "caution": "Some of these results are doubtful; see the notes after them.", "values": {"refractive_index_at_long_wavelengths": 2.3, "electronic_permittivity": 5.28, "refractive_index_at_589_nm": 2.96, "refractive_index_at_589_nm_by_polarisation": {"along b": 2.26, "at 42° from c": 2.31, "at 45° from a": 3.98}, "birefringence_at_long_wavelengths": 0.55, "birefringence_at_589_nm": 1.721, "abbe_number": null, "onset_of_direct_absorption_at_1_per_μm_eV": 2.24, "onset_above_band_gap_eV": 0.18, "onset_of_direct_absorption_at_10_per_μm_eV": 2.31, "direct_absorption_at_589_nm_per_μm": 0, "efficiency_of_an_ideal_solar_cell_0.5_μm_thick_by_direct_absorption_percent": 15.3}, "structure": {"cell": {"a": 5.017, "b": 8.961, "c": 9.847, "beta": 92.8}, "sites": [["Au", "4a", 0, 0, 0], ["Ge", "4e", 0, 0.2886, 0.25], ["Te", "4e", 0, 0.6208, 0.25], ["O", "8f", 0.1426, 0.4538, 0.3558], ["O", "8f", 0.1904, 0.1426, 0.3625], ["O", "8f", 0.2044, 0.2357, 0.8528]], "relaxed_in": "r²SCAN", "starting_structure": "a calculated one from the Alexandria database"}, "ground_state": {"method": "r²SCAN", "program": "dft", "energy_above_hull_meV_per_atom": 72, "magnetic_order": "antiferromagnetic"}, "notes_on_the_results": {"notes": ["Every transition is moved up by 1.29 eV, which makes the least direct gap 2.12 eV, as in HSE06. The band gap in HSE06 is 2.05 eV, and without phonons nothing is absorbed between the two.", "The transition across r²SCAN's least direct gap is forbidden or nearly so: its Kane energy 2|p|²/m is under 0.01 eV. No transition at that point up to 3.0 eV higher has a mean Kane energy of 1 eV.", "Some polarisation reaches 1 per μm at 2.19 eV, and at 2.29 eV all of them do, a spread of 0.10 eV. The first polarisation lies along b and the last at 41° from a, 90° apart.", "Up to 9 eV, the mean ε₂, smoothed by 0.1 eV, has peaks of 12 at 2.4 eV, 2.1 at 3.3 eV and 2.8 at 5.1 eV.", "The mean index doesn't rise from 656 nm to 486, where it is 2.66 and 1.00, so it has no Abbe number.", "Sunlight (AM1.5G) offers 13.4 mA/cm² above the band gap of 2.05 eV, of which a film 500 nm thick on a mirror, with no reflection at its front, absorbs 9.5 by direct transitions. With only the radiative loss of a perfect absorber with that gap, a film's efficiency would be 15.3%. That is as uncertain as the absorption near the edge.", "The shift exceeds the gap that it corrects, so the strength of the absorption near the edge is uncertain. Where that absorption is strong, the index is uncertain too, even at long wavelengths. In a magnet one shift for all transitions is crude, and those within an ion's own shell, which colour many such crystals, are missing. If p, d or f levels of Au and Te form a band edge, spin–orbit coupling mixes them, which can brighten a weak or forbidden transition, though not one that parity forbids, and can shrink the spread between polarisations.", "The remaining notes are on the crystal's structure and ground state.", "The crystal's relaxation began in space group P-31c with 18 atoms in the primitive cell, and didn't keep that symmetry.", "Against the structure on which the magnetic orders were first compared, the lowest one's relaxation strains the crystal by up to 3.0% and shifts atoms by up to 0.46 Å.", "Without a U, the gap in r²SCAN of a compound with moments on an open d shell can be several times too narrow."]}, "run_times": {"this_property": ["HSE06 single point with band energies (36 atoms, 16 k-points, bands at 7 k-points, spin-polarised): 1.9 min on 16 vCPUs (AMD EPYC).", "r²SCAN single point with independent-particle optics (36 atoms, 384 k-points, 269 bands, k·p interpolation between the k-points, spin-polarised): 6.8 min on 16 vCPUs (AMD EPYC).", "r²SCAN single point with independent-particle optics (36 atoms, 384 k-points, 1 k-point for the optics, 45 empty bands, spin-polarised): 6.3 min on 16 vCPUs (Intel Xeon).", "Together these used 4.0 vCPU-hours."]}}